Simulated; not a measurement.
{"series": "Capture at the (+1/0) level of Al_Ga in crystalline InGaZnO₄, with Ga and Zn ordered in rows, alone and with a neighbouring defect", "what_changes": "the neighbour", "about": "These values are gathered from the members' own records, and the series may have further members that aren't given here. A pair of members is compared in the methods that have both. The methods disagree on it if two put it in opposite orders, each by more than any stated margin, and it's otherwise too close to tell if one is within that margin. Signs are counted likewise. A percentage is null where the mean size is within the margin. Agreement between methods doesn't show that they're right.", "quantities": [{"quantity": "the level above the valence band, in eV", "methods_and_checks": ["DFT, in supercells of 120 to 224 sites, with the screened hybrid HSE06, r²SCAN with 1/ε∞ of exact exchange (DD-r²SCAN), the middle-range hybrid HISS and plain r²SCAN. Each has its own band edges and its own curves, along the line between the two charges' minima. A small v is a vacancy. HSE06's levels passed their lab check, missing 55 measured ones, mostly in Si, Ge and GaN, by 0.13 eV on average (10% of the gap), while HISS's and r²SCAN's failed it. HSE06's differences within a host missed by 0.14 eV, nearly their own mean size, its only three in oxides were about 0.4 eV too shallow, and no gate oxide or silicon nitride was checked."], "members": [{"member": "Al_Ga–v_Zn", "note": "0 is never the stable charge. Its own record has further notes.", "HSE06": 1.3, "DD-r²SCAN": 1.87, "HISS": 1.83, "r²SCAN": 0.33}, {"member": "Al_Ga–Li_Zn", "note": "Its own record has further notes.", "HSE06": 0.24, "DD-r²SCAN": 0.89, "HISS": 0.77}, {"member": "Al_Ga–O_i", "note": "It's outside the gap in r²SCAN.", "HSE06": 0.74, "DD-r²SCAN": 1.27, "HISS": 1.19, "r²SCAN": -0.14}, {"member": "Al_Ga–F_i", "note": "Its own record has further notes. It's outside the gap in r²SCAN. The search for starts, in HSE06 or r²SCAN, met a state well under its own lowest Al_Ga–F_i(+1), at this charge or another, in which the host had rearranged further or another defect had formed. That state wasn't taken as a start.", "HSE06": 0.43, "DD-r²SCAN": 1.06, "HISS": 0.92}], "agreement": {"margin": 0.03, "all methods": {"on_each_member's_sign": {"agree": 3, "disagree": 1}, "on_each_pair's_order": {"agree": 6, "disagree": 0}}, "DD-r²SCAN against HSE06": {"on_each_member's_sign": {"agree": 4, "disagree": 0}, "on_each_pair's_order": {"agree": 6, "disagree": 0}, "mean_difference": 0.595, "mean_absolute_difference_as_percent_of_the_mean_size": 87.8, "mean_absolute_difference_in_changes_between_members_as_percent_of_their_mean_size": 12.0}, "HISS against HSE06": {"on_each_member's_sign": {"agree": 4, "disagree": 0}, "on_each_pair's_order": {"agree": 6, "disagree": 0}, "mean_difference": 0.5, "mean_absolute_difference_as_percent_of_the_mean_size": 73.8, "mean_absolute_difference_in_changes_between_members_as_percent_of_their_mean_size": 8.0}, "r²SCAN against HSE06": {"on_each_member's_sign": {"agree": 1, "disagree": 1}, "on_each_pair's_order": {"agree": 1, "disagree": 0}, "mean_difference": -0.925, "mean_absolute_difference_as_percent_of_the_mean_size": 90.7, "mean_absolute_difference_in_changes_between_members_as_percent_of_their_mean_size": 16.1}}}, {"quantity": "the mean of the two charges' relaxation energies, in eV", "methods_and_checks": ["DFT, in supercells of 120 to 224 sites, with the screened hybrid HSE06, r²SCAN with 1/ε∞ of exact exchange (DD-r²SCAN), the middle-range hybrid HISS and plain r²SCAN. Each has its own band edges and its own curves, along the line between the two charges' minima. A small v is a vacancy. These missed their lab check: 20 in HSE06, mostly in GaN, were too large by 0.17 eV on average (53% of their mean), as an offset and not a factor, though changes within a host were good to 28%."], "members": [{"member": "Al_Ga–v_Zn", "note": "0 is never the stable charge. Its own record has further notes. r²SCAN's rests on an extended curve.", "HSE06": 1.42, "DD-r²SCAN": 1.55, "HISS": 1.65, "r²SCAN": 0.99}, {"member": "Al_Ga–Li_Zn", "note": "Its own record has further notes. HSE06's and DD-r²SCAN's rest on an extended curve.", "HSE06": 0.93, "DD-r²SCAN": 1.19, "HISS": 1.27}, {"member": "Al_Ga–O_i", "note": "HSE06's, DD-r²SCAN's and r²SCAN's rest on an extended curve.", "HSE06": 1.35, "DD-r²SCAN": 1.47, "HISS": 1.55}, {"member": "Al_Ga–F_i", "note": "Its own record has further notes. HSE06's and HISS's rest on an extended curve.", "HSE06": 1.29, "DD-r²SCAN": 1.26, "HISS": 1.38}]}, {"quantity": "the classical barrier to capturing an electron, in eV, where the level is in the gap and the curves give one under 2.5", "methods_and_checks": ["DFT, in supercells of 120 to 224 sites, with the screened hybrid HSE06, r²SCAN with 1/ε∞ of exact exchange (DD-r²SCAN), the middle-range hybrid HISS and plain r²SCAN. Each has its own band edges and its own curves, along the line between the two charges' minima. A small v is a vacancy. These missed their lab check: half of 16 in HSE06 were 0.12 to 2.3 eV where the measured activation energy is under 0.09, so a high one doesn't show that the real capture is slow."], "members": [{"member": "Al_Ga–v_Zn", "note": "0 is never the stable charge. Its own record has further notes. r²SCAN's rests on an extended curve.", "HSE06": 0.0, "DD-r²SCAN": 0.05, "HISS": 0.03, "r²SCAN": 0.01}, {"member": "Al_Ga–Li_Zn", "note": "Its own record has further notes. HSE06's, DD-r²SCAN's and HISS's rest on an extended curve."}, {"member": "Al_Ga–O_i", "HSE06": 0.09}, {"member": "Al_Ga–F_i", "note": "Its own record has further notes. HSE06's is 0.2 to 0.4, by where the extension begins. DD-r²SCAN's and HISS's rest on an extended curve. In HSE06 the range of the electron's barrier includes an extension from a point at which two orbitals seem to mix, which tends to be too high."}]}, {"quantity": "the classical barrier to capturing a hole, in eV, where the level is in the gap and the curves give one under 2.5", "methods_and_checks": ["DFT, in supercells of 120 to 224 sites, with the screened hybrid HSE06, r²SCAN with 1/ε∞ of exact exchange (DD-r²SCAN), the middle-range hybrid HISS and plain r²SCAN. Each has its own band edges and its own curves, along the line between the two charges' minima. A small v is a vacancy. These missed their lab check: half of 16 in HSE06 were 0.12 to 2.3 eV where the measured activation energy is under 0.09, so a high one doesn't show that the real capture is slow."], "members": [{"member": "Al_Ga–v_Zn", "note": "0 is never the stable charge. Its own record has further notes. HSE06's, DD-r²SCAN's, HISS's and r²SCAN's rest on an extended curve.", "HSE06": 0.0, "DD-r²SCAN": 0.05, "HISS": 0.02, "r²SCAN": 0.07}, {"member": "Al_Ga–Li_Zn", "note": "Its own record has further notes. DD-r²SCAN's and HISS's rest on an extended curve.", "DD-r²SCAN": 0.01, "HISS": 0.05}, {"member": "Al_Ga–O_i", "note": "HSE06's and DD-r²SCAN's rest on an extended curve.", "HSE06": 0.05, "DD-r²SCAN": 0.0, "HISS": 0.01}, {"member": "Al_Ga–F_i", "note": "Its own record has further notes. HSE06's, DD-r²SCAN's and HISS's rest on an extended curve.", "DD-r²SCAN": 0.01, "HISS": 0.03}]}]}